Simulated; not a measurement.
{"material": "amorphous InGaZnO₄", "defect": "Si in place of Zn", "method": "These results are calculated by density functional theory, in the hybrid HSE06 unless a key names another functional. The film is modelled by 6 periodic cells, with no surface, which were chosen from 8 for a low energy and a wide gap. First the learned potential PET-MAD-S 1.6 quenched them from the melt at about 60 K/ps, with springs to keep hot anions from pairing. r²SCAN then aged each by keeping whichever of over 100 local disturbances lowered it, and r²SCAN+rVV10 relaxed it to zero stress. Plain r²SCAN then relaxed its atoms once more. Each site is a random Zn atom of a cell. The film only relaxes about the defect, and isn't melted or annealed with it, so an impurity that was there during growth may be bonded otherwise. Our plane-wave PAW DFT code relaxed each charge at fixed volume and spin, first in r²SCAN (500 eV) from distorted starts and from the neighbouring charges' structures, and then in HSE06 (450 eV) from the best of those, at the k-point (¼, ¼, ¼), with Γ too for the band edges. Spin–orbit coupling and zero-point motion are left out. Charged cells have Kumagai and Oba's correction, and vertical levels that of Gake et al., both in our own code, with the film's dielectric constants from perturbation theory in r²SCAN, at Γ in one to three of its cells.", "known_error": "In our tests, mostly on vacancies, H and main-group guests in oxides and nitrides, a site's thermodynamic level in HSE06 moved by 0.05 eV in VASP at the same structures (root mean square), by 0.2 in a cell four times as large, and by 0.2 with 60% more starts, which moved a mean of six sites by 0.1. Most hardly moved, and a few by 1 eV or more. Those starts moved HSE06's vertical levels by 0.4 eV, and formation energies in both HSE06 and r²SCAN by 0.2, apart from two sites in Si₃N₄. Where we compared them, HSE06's gaps of such cells lay from about 1.5 eV under measured ones (SiO₂ and AlN) to about 1 over (Nb₂O₅), so whether a level near an edge is in a real film's gap isn't settled.", "check_against_measurements": "In HSE06, eleven vertical levels in amorphous oxides were 0.9 eV from measured absorption, photoemission and detrapping energies (root mean square), which misses our bar of 0.6, though an absorption also has the attraction that these leave out. The error in a change was 1.2 eV, against 2.1 for predicting none. HSE06's thermodynamic levels in two silicate glasses failed against redox potentials in melts: under 80% of pairs were in order, and changes were worse than predicting none. A melt compensates each charge and these cells don't, and the errors follow the defect's charge, by about 1 eV for each unit.", "definitions": "A level is the Fermi level at which two relaxed charges are equal in energy, whatever barrier lies between them. A vertical level keeps the atoms of its first charge, and has no attraction between electron and hole. Each method's edges are its own highest filled and lowest empty levels of the same cell with nothing added. They can be tail states, and they and the film's own traps can lie on the miscoordinated atoms that a fast quench leaves. U is the level at which a charge gains an electron less that at which it loses one. It is given only at sites where every carrier is on or beside the defect, and the spin on the Si changes in both steps with no bond between anions made or broken, so its mean needn't be the difference of the mean levels. A carrier counts as spread if under about half of it lies in a sphere of 15 atoms' volume. So small a cell can't hold a shallow, hydrogen-like state. A state with no unpaired electron is spin-restricted. Each method has its own state of each charge, which is the lowest that it found, except that one with a spread carrier has to be 0.7 eV lower to count, and one with a carrier trapped elsewhere 0.5 eV. Charges that weren't tried can be lower, as the film itself can trap further carriers. A bond is any contact within 0.45 Å of the covalent radii's sum that no third atom bridges at over 80°. Formation energies have the Fermi level at the method's own valence edge, and exchange atoms with Si and hcp Zn. They leave out what the glass itself gained, where undoing the defect shows a gain. If the Si held all the change, its formal valence would be the charge plus 2. An atom's spin or share is that in its Voronoi cell.", "charges_tried": ["+2", "+1", "0", "−1"], "site": "6 of 6", "place_angstrom": [4.45, 10.25, 10.31], "bonds_of_the_Zn_that_was_there_in_r2scan": "O at 1.93, O at 2.00, O at 2.09, O at 2.11, O at 2.30 Å", "the_host_cells_atoms_by_number_of_bonds_in_r2scan": {"Ga": {"4": 10, "5": 4, "6": 1}, "In": {"5": 8, "6": 7}, "O": {"3": 29, "4": 31}, "Zn": {"3": 1, "4": 10, "5": 4}}, "structure_before_relaxing_made_from_the_r2scan_host": {"lattice_angstrom": [[10.852, 0.009, 0.116], [0.005, 11.096, 0.023], [0.115, 0.02, 10.898]], "positions_angstrom": {"Ga1": [1.98, 8.16, 0.97], "Ga2": [5.51, 4.21, 3.62], "Ga3": [10.78, 1.68, 2.45], "Ga4": [3.16, 4.22, 8.77], "Ga5": [2.85, 0.72, 4.8], "Ga6": [7.01, 8.14, 6.9], "Ga7": [9.15, 3.21, 10.74], "Ga8": [-0.01, 5.17, 2.72], "Ga9": [3.76, 7.09, 9.47], "Ga10": [5.55, 5.18, 7.57], "Ga11": [4.86, 7.73, 2.02], "Ga12": [4.9, 6.99, 5.09], "Ga13": [1.64, 10.48, 9.37], "Ga14": [3.97, 1.52, 7.95], "Ga15": [0.06, 2.41, 5.04], "In16": [0.74, 5.44, 10.12], "In17": [9.33, 0.13, 10.84], "In18": [3.83, 9.48, 6.91], "In19": [6.89, 8.58, 10.39], "In20": [1.81, 6.89, 6.87], "In21": [9.7, 8.4, 8.48], "In22": [9.42, 7.43, 0.89], "In23": [0.25, 2.29, 8.01], "In24": [10.63, 9.72, 3.07], "In25": [7.03, 9.74, 2.78], "In26": [8.84, 0.07, 5.67], "In27": [7.78, 1.88, 2.81], "In28": [2.65, 11.22, 1.82], "In29": [6.36, 1.34, 10.68], "In30": [6.59, 5.05, 0.94], "O31": [7.24, 0.03, 4.24], "O32": [2.4, 2.44, 8.46], "O33": [6.36, 2.83, 1.26], "O34": [9.89, 6.07, 4.13], "O35": [5.69, 9.21, 1.35], "O36": [6.45, 10.56, 9.72], "O37": [4.61, 5.48, 9.2], "O38": [4.25, 0.77, 0.54], "O39": [7.52, 0.29, 1.38], "O40": [4.84, 8.38, 10.06], "O41": [3.23, 7.75, 5.34], "O42": [2.32, 6.85, 10.66], "O43": [8.4, 1.73, 9.76], "O44": [2.53, 4.11, 10.57], "O45": [-0.14, 0.96, 6.41], "O46": [4.26, 1.05, 6.19], "O47": [8.71, 8.5, 2.8], "O48": [10.74, 3.49, 9.83], "O49": [7.59, 7.55, 8.59], "O50": [2.96, 8.03, 8.11], "O51": [9.97, 6.67, 9.68], "O52": [7.92, 4.44, 10.33], "O53": [2.38, 10.36, 5.8], "O54": [7.41, 1.24, 6.77], "O55": [4.79, 6.08, 1.21], "O56": [9.07, 9.21, 10.45], "O57": [1.63, 5.49, 5.31], "O58": [1.62, 2.02, 1.53], "O59": [10.26, 9.62, 5.09], "O60": [10.41, 0.04, 1.59], "O61": [4.02, 0.57, 3.37], "O62": [1.85, 5.41, 2.53], "O63": [0.33, 8.14, 1.71], "O64": [2.05, 2.44, 4.96], "O65": [2.31, 9.88, 11.06], "O66": [9.35, 2.55, 1.52], "O67": [4.03, 3.65, 2.54], "O68": [5.84, 9.59, 6.77], "O69": [3.09, 8.12, 2.42], "O70": [3.36, 10.88, 8.65], "O71": [6.24, 2.58, 4.07], "O72": [5.53, 6.85, 6.8], "O73": [7.85, 7.39, 5.49], "O74": [10.42, 3.55, 6.54], "O75": [10.58, 7.14, 6.85], "O76": [5.79, 7.75, 3.66], "O77": [4.19, 3.95, 7.16], "O78": [1.3, 11.23, 3.43], "O79": [8.48, 9.68, 7.24], "O80": [10.24, 5.44, 1.14], "O81": [9.61, 1.44, 4.08], "O82": [7.25, 4.56, 7.67], "O83": [7.41, 6.98, 0.69], "O84": [0.5, 0.83, 9.68], "O85": [4.46, 5.23, 4.71], "O86": [0.61, 9.52, 8.22], "O87": [7.01, 5.08, 3.0], "O88": [1.76, 5.32, 8.25], "O89": [5.48, 2.07, 8.86], "O90": [0.21, 3.41, 3.37], "Zn91": [6.93, 10.81, 7.91], "Zn92": [3.23, 5.01, 1.14], "Zn93": [7.74, 6.73, 3.68], "Zn94": [10.51, 5.32, 5.87], "Zn95": [1.59, 2.38, 10.54], "Zn96": [7.19, 2.69, 8.01], "Zn97": [9.67, 7.8, 5.23], "Zn98": [2.2, 3.36, 3.05], "Zn99": [2.99, 4.13, 5.66], "Zn100": [5.96, 1.13, 5.34], "Zn101": [0.63, 10.22, 6.4], "Zn102": [4.82, 1.91, 2.2], "Zn103": [8.26, 5.74, 8.96], "Zn104": [2.43, 6.71, 3.83], "Si105": [4.45, 10.25, 10.31]}}, "gap_in_hse06_ev": 2.77, "gap_in_r2scan_ev": 1.54, "levels": [{"charges": "+2/+1", "above_valence_edge_in_hse06_ev": null, "below_conduction_edge_in_hse06_ev": null, "notes_on_hse06": ["Here there is no value, as a carrier is spread over the cell at charge +1."]}, {"charges": "+1/0", "above_valence_edge_in_hse06_ev": null, "below_conduction_edge_in_hse06_ev": null, "notes_on_hse06": ["Here there is no value, as a carrier is spread over the cell at charge +1."]}, {"charges": "0/−1", "above_valence_edge_in_hse06_ev": null, "below_conduction_edge_in_hse06_ev": null, "notes_on_hse06": ["Here there is no value, as a carrier is spread over the cell at charge −1."]}, {"charges": "+2/0", "above_valence_edge_in_hse06_ev": 2.91, "below_conduction_edge_in_hse06_ev": -0.14, "above_valence_edge_in_r2scan_ev": 1.99, "notes_on_hse06": ["Here it lies above the conduction edge, so charge 0 is at best metastable.", "Here a carrier lies mainly on the film's atoms beyond the defect's first neighbours at charge 0, in a trap that the film has anyway or that the defect made."]}], "states_in_hse06": [{"charge": "+2", "unpaired_electrons": 0, "lowest_of_the_charges_tried_at_fermi_levels": "throughout the gap", "formation_energy_in_r2scan_ev": -5.76, "correction_included_in_hse06_ev": 0.45, "bonds_of_the_added_Si": "O at 1.64, O at 1.65, O at 1.65, O at 1.69 Å", "unpaired_electrons_tried_in_either_method": [0], "starts": {"HSE06": 2, "r²SCAN": 6}, "largest_force_ev_per_angstrom": 0.04, "relaxed_positions_of_atoms_that_moved_over_0.15_angstrom": {"Ga14": [4.12, 1.96, 7.73], "O35": [5.81, 9.1, 1.35], "O36": [6.14, 10.52, 9.6], "O38": [4.27, 0.27, 0.28], "O40": [4.63, 8.64, 10.13], "O46": [4.31, 1.17, 6.11], "O65": [2.16, 9.85, 11.1], "O70": [3.46, 10.69, 8.79], "O83": [7.45, 6.88, 0.52], "O85": [4.61, 5.16, 4.93], "Zn102": [4.91, 2.01, 2.46], "Zn103": [8.2, 5.8, 9.09], "Si105": [4.52, 10.28, 10.0]}}, {"charge": "+1", "unpaired_electrons": 1, "carriers": "some spread over the cell", "bonds_of_the_added_Si": "O at 1.64, O at 1.65, O at 1.65, O at 1.69 Å", "atoms_with_most_spin": [{"atom": "In17", "spin": 0.03, "from_the_added_atom_angstrom": 5.0, "bonds": "O at 2.02, O at 2.07, O at 2.14, O at 2.25, O at 2.35 Å"}], "unpaired_electrons_tried_in_either_method": [1], "starts": {"HSE06": 2, "r²SCAN": 14}, "largest_force_ev_per_angstrom": 0.035, "relaxed_positions_of_atoms_that_moved_over_0.15_angstrom": {"Ga14": [4.12, 1.95, 7.73], "O35": [5.8, 9.1, 1.35], "O36": [6.14, 10.51, 9.6], "O38": [4.27, 0.27, 0.27], "O40": [4.63, 8.64, 10.13], "O70": [3.47, 10.68, 8.79], "O83": [7.45, 6.88, 0.54], "O85": [4.59, 5.17, 4.92], "Zn102": [4.92, 2.01, 2.46], "Si105": [4.52, 10.28, 10.0]}}, {"charge": "0", "unpaired_electrons": 0, "carriers": "some trapped elsewhere in the film", "formation_energy_in_r2scan_ev": -1.79, "bonds_of_the_added_Si": "O at 1.66, O at 1.68, O at 1.71, O at 1.81, O at 1.91 Å", "shortest_new_or_shortened_unbridged_contacts_between_the_films_cations": ["In24–In28 at 2.73 Å"], "trapped_pairs": [{"what": "a pair of electrons", "mainly_on": [{"atom": "In28", "share": 0.24, "from_the_added_atom_angstrom": 3.2, "bonds": "O at 2.10, O at 2.17, O at 2.21, O at 2.52, In at 2.73 Å"}, {"atom": "In24", "share": 0.18, "from_the_added_atom_angstrom": 5.3, "bonds": "O at 2.07, O at 2.07, O at 2.20, O at 2.34, In at 2.73 Å"}]}], "other_minima": [{"uncorrected_energy_over_this_in_hse06_ev": 1.22, "unpaired_electrons": 2, "carriers": "some away from the defect"}], "unpaired_electrons_tried_in_either_method": [0, 2], "starts": {"HSE06": 2, "r²SCAN": 22}, "largest_force_ev_per_angstrom": 0.008, "relaxed_positions_of_atoms_that_moved_over_0.15_angstrom": {"Ga5": [2.8, 0.95, 4.88], "Ga7": [9.16, 3.05, 10.72], "Ga14": [4.1, 1.79, 7.9], "In17": [9.45, 0.04, 11.0], "In18": [3.83, 9.52, 6.72], "In24": [11.36, 9.92, 3.15], "In25": [7.16, 9.63, 2.78], "In28": [2.71, 11.05, 1.88], "In29": [6.38, 1.2, 10.73], "O33": [6.26, 2.67, 1.28], "O35": [5.85, 8.99, 1.34], "O36": [6.04, 10.48, 9.62], "O38": [4.26, 0.21, 0.37], "O40": [4.71, 8.55, 10.05], "O43": [8.43, 1.51, 9.87], "O47": [8.55, 8.14, 2.69], "O52": [7.86, 4.21, 10.3], "O57": [1.69, 5.63, 5.35], "O58": [1.71, 1.9, 1.53], "O59": [10.29, 9.65, 4.91], "O60": [10.25, 0.08, 1.91], "O63": [0.28, 8.32, 1.54], "O64": [2.24, 2.71, 5.1], "O65": [2.58, 9.68, 10.7], "O69": [3.11, 7.96, 2.35], "O70": [3.51, 10.82, 8.72], "O74": [10.58, 3.53, 6.53], "O77": [4.23, 3.86, 7.33], "O78": [0.97, 12.0, 3.97], "O81": [9.31, 1.67, 4.28], "O83": [7.48, 6.73, 0.25], "O85": [4.62, 5.18, 4.93], "Zn97": [9.68, 7.83, 5.05], "Zn99": [3.04, 4.29, 5.8], "Zn102": [4.86, 2.0, 2.46], "Zn103": [8.18, 5.81, 9.21], "Si105": [4.32, 10.18, 10.08]}}, {"charge": "−1", "unpaired_electrons": 1, "carriers": "some spread over the cell", "bonds_of_the_added_Si": "O at 1.67, O at 1.68, O at 1.71, O at 1.80, O at 1.91 Å", "shortest_new_or_shortened_unbridged_contacts_between_the_films_cations": ["In24–In28 at 2.72 Å"], "atoms_with_most_spin": [{"atom": "In23", "spin": 0.04, "from_the_added_atom_angstrom": 5.5, "bonds": "O at 2.08, O at 2.10, O at 2.11, O at 2.22, O at 2.36 Å"}], "unpaired_electrons_tried_in_either_method": [1], "starts": {"HSE06": 1, "r²SCAN": 19}, "largest_force_ev_per_angstrom": 0.019, "relaxed_positions_of_atoms_that_moved_over_0.15_angstrom": {"Ga5": [2.8, 0.96, 4.88], "Ga14": [4.11, 1.81, 7.89], "In17": [9.45, 0.05, 10.98], "In18": [3.82, 9.54, 6.72], "In20": [1.71, 7.02, 6.91], "In24": [11.36, 9.93, 3.14], "In25": [7.17, 9.65, 2.76], "In28": [2.7, 11.05, 1.88], "O33": [6.25, 2.68, 1.28], "O35": [5.85, 9.0, 1.35], "O36": [6.02, 10.48, 9.62], "O38": [4.25, 0.21, 0.36], "O40": [4.7, 8.54, 10.06], "O43": [8.41, 1.54, 9.84], "O47": [8.55, 8.14, 2.7], "O52": [7.86, 4.22, 10.3], "O57": [1.67, 5.64, 5.36], "O59": [10.29, 9.64, 4.9], "O60": [10.21, 0.08, 1.93], "O63": [0.29, 8.31, 1.54], "O64": [2.25, 2.72, 5.09], "O65": [2.57, 9.67, 10.69], "O69": [3.11, 7.96, 2.35], "O70": [3.51, 10.8, 8.71], "O74": [10.57, 3.53, 6.52], "O77": [4.24, 3.87, 7.31], "O78": [0.96, 12.02, 3.97], "O81": [9.29, 1.69, 4.28], "O83": [7.47, 6.74, 0.26], "O85": [4.56, 5.2, 4.89], "Zn97": [9.68, 7.83, 5.04], "Zn99": [3.01, 4.31, 5.8], "Zn102": [4.86, 1.99, 2.46], "Zn103": [8.19, 5.81, 9.2], "Si105": [4.31, 10.17, 10.08]}}]}